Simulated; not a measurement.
{"formula": "V3Ge", "space_group": "Pm-3n", "property": "magnetic ordering temperature, exchange couplings and magnons", "method": {"name": "r²SCAN linear response, with a classical Monte Carlo", "program": "The DFT code and UppASD 6.0.2"}, "notes": ["The spins are turned slightly, with all the electrons free to relax, and the energy is mapped on E = −Σ J e·e over pairs of unit vectors, so a positive J favours parallel spins.", "The model leaves out anisotropy, which can hold a collinear order against a small gain.", "The Curie–Weiss temperature is much rougher than an ordering temperature, and can have the wrong sign where couplings compete.", "A coupling's neighbours are the number of such pairs that an atom of its first site has, on average."], "caution": "Some of these results are doubtful; see the notes after them.", "structure": {"cell": {"a": 4.735}, "sites": [["V", "6c", 0.25, 0, 0.5], ["Ge", "2a", 0, 0, 0]], "relaxed_in": "r²SCAN", "starting_structure": "a measured one from the Crystallography Open Database"}, "values": {"curie_temperature_K": null, "mean_field_temperature_K": null, "curie_weiss_temperature_K": 9.4, "model_keeps_the_order": false, "magnon_bandwidth_meV": null, "mean_spins_with_what_they_induce_μB": {"V": 0.17}, "chief_couplings": [{"pair": "V–V", "distance_Å": 2.37, "neighbours": 2, "J_meV": -0.9}, {"pair": "V–V", "distance_Å": 2.9, "neighbours": 8, "J_meV": -0.28}, {"pair": "V–V", "distance_Å": 4.43, "neighbours": 16, "J_meV": 0.06}, {"pair": "V–V", "distance_Å": 4.74, "neighbours": 2, "J_meV": 0.37}, {"pair": "V–V", "distance_Å": 4.74, "neighbours": 4, "J_meV": -0.01}, {"pair": "V–V", "distance_Å": 5.29, "neighbours": 8, "J_meV": 0.1}, {"pair": "V–V", "distance_Å": 6.48, "neighbours": 16, "J_meV": 0.07}]}, "ground_state": {"method": "r²SCAN", "program": "dft", "energy_above_hull_meV_per_atom": 0, "magnetic_order": "ferromagnetic", "kind_of_order_is_decided_in_this_method": false}, "notes_on_the_results": {"notes": ["No d or f shell in it has a moment of over 0.25 μB, so the model takes the atoms with the largest moments for its spins. Such moments needn't act as rigid spins, so its temperatures may be far off.", "In this calculation it is a metal.", "All of one atom's couplings add up to: V +2.44 meV. The model fades them out between 12 and 24 Å, and each sum is of the faded ones, though the chief couplings are given whole. Couplings that aren't listed change these sums markedly.", "Cooled in UppASD, the model ends in a spiral or canted state, 0.10 meV per spin below this order. That gain is 7.8% of the cooled state's energy. In that state the V–V pairs at 2.37 Å that are parallel in this order have a mean cosine of −1.00, and the V–V pairs at 2.90 Å that are parallel in this order have a mean cosine of 0.00.", "In a classical Monte Carlo (UppASD) the cooled state orders at 1.5 K, against 10 K in mean field. Since that state isn't the collinear order that was calculated, neither of its temperatures is given as a value. Couplings from small turns may not hold so far from the calculated order, so they suggest only that turning some spins would lower it. Many other orders have almost the same energy, and the order in which the simulated sample began may only be frozen in, so the Monte Carlo's figure is an upper bound.", "The response is on a k-mesh of 864 points, with a smearing of 0.1 eV.", "A metal's distant couplings converge slowly. In our test on 142 metals of up to 16 atoms, by the force theorem, a k-mesh 1.5 times as fine, with the couplings faded out by 36 Å, changed the mean-field temperature by a median 1%. It changed those stiffnesses and magnon speeds that we would give as values by a median 3%, and one in ten by over 14%, and it reversed the order's stability against small turns in 9 of the metals.", "The remaining notes are on the crystal's structure and ground state.", "The magnetic order is undecided, since the lowest states are too close to rank with confidence. DFT often gives a metal weak moments that the real one lacks, so this one's may not be real."]}, "run_times": {"this_property": ["r²SCAN single point (8 atoms, 128 k-points, spin-polarised, light settings): 10 s on 4 vCPUs (Intel Xeon).", "r²SCAN single point with exchange couplings (8 atoms, 864 k-points, spin-polarised): 13 min on 16 vCPUs (Intel Xeon).", "UppASD, classical Heisenberg Monte Carlo temperature scan with the model's ground state (6 spins and 9,780 couplings per cell, supercells of some thousands of spins): 11 min on 4 vCPUs (AMD EPYC).", "Together these used 4.2 vCPU-hours."]}}